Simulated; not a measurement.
{"formula": "Li2PbTcCl8", "space_group": "P-1", "property": "relaxed structure and formation energy", "method": {"name": "r²SCAN+rVV10", "program": "dft"}, "notes": ["The values with spin–orbit coupling rest on a further run, with no atom moved and the spins started along c. All the others leave it out. In our tests on four compounds of Pb, formation energies lay 0.12 eV per atom below measured enthalpies on average without the coupling, and 0.03 below with it.", "The hull is built from a list of measured and predicted phases of these elements, in the same method. Most of those were relaxed by a learned potential and then loosely by DFT, which in a few left the potential's cell as it was.", "In our tests the cohesive energies of 22 transition metals missed by 0.4 eV per atom on average, and a compound carries its elements' errors in proportion.", "Without spin–orbit coupling, which lowers free atoms of Tl, Pb, Bi and Po, the cohesive energy is too high.", "The density takes Tc's mass number as 98.", "A label such as Cl1 counts that element's sites, in the structure's order.", "The formation energy is relative to bcc Li, fcc Pb, hcp Tc and Cl₂ molecules.", "Our list of phases has no other structure of this formula, so none was compared.", "Technetium has no stable isotope, so this crystal is radioactive.", "Its gap is called direct or indirect in the zone of the magnetic cell, which is twice as large as the crystal's primitive cell and folds its bands.", "Without a U, the gap in r²SCAN+rVV10 of a compound with moments on an open d shell can be several times too narrow.", "r²SCAN+rVV10 can choose the wrong magnetic order, or give one to a crystal that really has none."], "structure": {"cell": {"a": 6.202, "b": 6.342, "c": 8.082, "alpha": 68.14, "beta": 89.5, "gamma": 80.07}, "sites": [["Li", "2i", 0.4699, 0.3246, 0.1939], ["Pb", "1a", 0, 0, 0], ["Tc", "1b", 0, 0, 0.5], ["Cl", "2i", 0.0818, 0.2702, 0.218], ["Cl", "2i", 0.1422, 0.2128, 0.6439], ["Cl", "2i", 0.3457, 0.7706, 0.5236], ["Cl", "2i", 0.4261, 0.7278, 0.0691]], "relaxed_in": "r²SCAN+rVV10", "before_relaxation": {"source": "a calculated one from the Alexandria database", "space_group": "P-1", "cell": {"a": 6.443, "b": 6.83, "c": 8.227, "alpha": 68.4, "beta": 88.09, "gamma": 79.59}, "sites": [["Li", "2i", 0.4709, 0.3374, 0.1905], ["Pb", "1a", 0, 0, 0], ["Tc", "1b", 0, 0, 0.5], ["Cl", "2i", 0.1111, 0.2306, 0.2236], ["Cl", "2i", 0.136, 0.1979, 0.6423], ["Cl", "2i", 0.328, 0.7662, 0.5415], ["Cl", "2i", 0.3991, 0.7189, 0.0629]]}}, "values": {"formation_energy_eV_per_atom": -1.472, "energy_above_hull_meV_per_atom": 65, "cohesive_energy_eV_per_atom": 3.43, "band_gap_eV": 1.78, "gap_is_direct": false, "least_direct_gap_eV": 1.8, "density_g_per_cm3": 3.45, "volume_Å3_per_atom": 24.17, "magnetic_order": "antiferromagnetic", "kind_of_order_is_decided_in_this_method": true, "net_moment_μB_per_formula_unit": 0.0, "formation_energy_with_spin_orbit_eV_per_atom": -1.446, "band_gap_with_spin_orbit_eV": 1.73, "dimensions_of_bonding": 3, "is_polar": false, "nearest_neighbours_Å": {"Li–Cl": 2.34, "Tc–Cl": 2.34, "Pb–Cl": 2.83}, "neighbours": {"Li": "4 Cl (2 at 2.34, 1 at 2.38 and 1 at 2.49 Å) [LiCl₄, with angles of 95 to 134°]", "Pb": "6 Cl (2 at 2.83, 2 at 2.89 and 2 at 2.98 Å) [PbCl₆ octahedron, angles 70 to 110°]", "Tc": "6 Cl (2 at 2.34, 2 at 2.36 and 2 at 2.40 Å) [TcCl₆ octahedron]", "Cl1": "1 Tc at 2.40 Å, 1 Li at 2.49 Å and 1 Pb at 2.98 Å", "Cl2": "1 Tc at 2.36 Å and 1 Pb at 2.89 Å (Tc–Cl–Pb 100°)", "Cl3": "1 Tc at 2.34 Å and 1 Li at 2.38 Å", "Cl4": "2 Li at 2.34 Å (85° apart) and 1 Pb at 2.83 Å"}, "shortest_distances_of_other_pairs_Å": {"Li–Li": 3.16, "Li–Tc": 3.9}, "lowest_mixture_of_other_formulas": [{"formula": "Li2TcCl6", "space_group": "R-3", "share_of_atoms": 0.75, "formation_energy_eV_per_atom": -1.562, "structure_is_from": "our own calculations"}, {"formula": "PbCl2", "space_group": "Pnma", "share_of_atoms": 0.25, "formation_energy_eV_per_atom": -1.464, "structure_is_from": "the Materials Project"}], "energy_above_that_mixture_meV_per_atom": 65}, "notes_on_the_results": {"notes": ["DFT reaches this structure both by itself and after a learned potential has taken the relaxation's first steps. No distortion of lower symmetry was looked for, except any that an order of spins or orbitals brings, so the crystal may be unstable against one.", "Through its 4 Cl, Li shares an edge with 1 Li, and corners with 3 Pb and 2 Tc. Through its 6 Cl, Pb shares edges with 2 Tc, and corners with 6 Li. Through its 6 Cl, Tc shares edges with 2 Pb, and corners with 4 Li."], "on_the_method": {"known_error": "On compounds with a large volume per atom in our tests, it missed measured formation enthalpies by 0.06 eV per atom and volumes by 1.7% on average. Its competing phases and elements may have used any of our builds. Put on one zero, their energies agreed within 0.13 meV per atom in nine of ten, but about one magnetic run in fifty ended in another state."}}, "run_times": {"relaxation_and_ground_state": ["The learned potential PET-MAD, first guess at the structure, which DFT may not use (12 atoms): 14 s on 4 vCPUs (AMD EPYC).", "r²SCAN+rVV10 single point, 19 runs (spin-polarised): from 7 s (12 atoms, 72 k-points, light settings) to 38 s (24 atoms, 72 k-points) on 16 vCPUs, summing to 5.0 min.", "r²SCAN+rVV10 single point, 7 runs (12 atoms, 24 k-points, light settings): from 11 s to 25 s (spin-polarised) on 4 vCPUs (Intel Xeon), summing to 2.2 min.", "r²SCAN+rVV10 relaxation, 3 runs (12 atoms, spin-polarised): from 8 s (24 k-points, 2 steps) to 25 s (3×3×3 k-mesh, 5 steps) on 16 vCPUs (Intel Xeon), summing to 56 s.", "r²SCAN+rVV10 single point with band energies, 3 runs (24 atoms, spin-polarised): from 13 s (12 k-points, bands at 11 k-points) to 1.9 min (72 k-points, bands at 96 k-points) on 16 vCPUs (Intel Xeon), summing to 3.4 min.", "r²SCAN+rVV10+SOC single point with band energies (24 atoms, 12 k-points, bands at 11 k-points): 57 s on 16 vCPUs (Intel Xeon).", "Together these used 2.9 vCPU-hours."]}}